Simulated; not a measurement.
{"formula": "MgTiTeO6", "space_group": "P-31c", "property": "lattice thermal conductivity", "of": {"temperature_K": 600}, "method": {"name": "the phonons' Boltzmann equation with three-phonon, four-phonon and isotope scattering, and wave-like tunnelling between branches, on forces from r²SCAN", "program": "The DFT code, phono3py 4.13 and FourPhonon 1.3, with our own scripts for the force constants", "known_error": "In our test of r²SCAN near 300 K on 7 crystals with such strongly damped phonons, it was typically a factor of 1.4 from the measured value, and mostly too low."}, "notes": ["The crystal is taken as perfectly ordered, and any mixing of its elements on one kind of site, as in a solid solution, would usually lower the conductivity, and greatly if their masses differ widely.", "The conductivity is a mean over directions, for the perfect lattice as it is at 0 K, whether or not that survives to this temperature.", "The force constants were fitted to the forces in 78 randomly displaced supercells, with Born charges found by perturbation theory with r²SCAN.", "The strongest bonds set the cubic forces' share, which says little of a loosely held atom.", "The carriers' medians are weighted by the heat that each mode carries, and that of the free path needn't be the product of the other two. These medians follow whichever modes still carry the heat, so more scattering can raise them.", "Branches are counted from the lowest at each wavevector.", "The phonons' mesh has 405 wavevectors, and a listed mode's share of the heat is that of all its equivalent wavevectors together. The modes nearest Γ also stand for the longer waves that the mesh misses, so their shares, and those of the lowest frequencies, depend on the mesh.", "Tunnelling between branches is in the conductivity, and is left out of the shares of the heat and of the medians.", "Wavevectors q are in the reciprocal axes of the conventional cell.", "The values leave out spin–orbit coupling.", "The remaining notes are on the crystal's structure and ground state.", "In a wide-gap oxide of Ti, V, Nb, Ta, Mo or W, the gap in r²SCAN is typically 0 to 15% below the measured edge of absorption, by our tests."], "caution": "Some of these results are doubtful; see the notes after them.", "values": {"conductivity_W_per_m_K": 3.6, "conductivity_by_axis_W_per_m_K": {"a": 4.0, "b": 4.0, "c": 2.6}, "isotopically_pure_conductivity_W_per_m_K": 3.6, "conductivity_in_100_nm_grains_W_per_m_K": 2.9, "conductivity_by_axis_within_one_100_nm_grain_W_per_m_K": {"a": 3.3, "b": 3.3, "c": 2.2}, "frequency_below_which_heat_is_carried_in_100_nm_grains_cm-1": {"50%": 85, "90%": 275}, "percent_of_heat_by_the_lowest_three_branches_in_100_nm_grains": 56, "lattice_thermal_diffusivity_mm2_per_s": 1.1, "isochoric_heat_capacity_MJ_per_m3_K": 3.38, "heat_carriers": {"median_free_path_nm": 14, "median_speed_km_per_s": 3.5, "median_lifetime_ps": 3.8, "percent_of_heat_capacity_that_carries_half_the_heat": 0.73}, "frequency_below_which_heat_is_carried_cm-1": {"50%": 75, "90%": 235}, "percent_of_heat_by_frequency_cm-1": {"0 to 50": 17, "50 to 100": 49, "100 to 150": 12, "150 to 200": 11, "200 to 250": 1, "250 to 300": 3, "300 to 350": 2, "350 to 400": 1, "over 400": 4}, "percent_of_heat_by_branch": {"1": 14, "2": 27, "3": 22, "4": 6, "5": 5, "6": 1, "7 to 54": 24}, "modes_that_carry_the_most_heat": [{"branch": 3, "at": "q = (1/9, 0, 0)", "equivalent_wavevectors": 6, "frequency_cm-1": 64, "speed_km_per_s": 7.4, "lifetime_ps": 9.9, "percent_of_heat": 10.3}, {"branch": 3, "at": "q = (1/9, 0, 1/5)", "equivalent_wavevectors": 12, "frequency_cm-1": 72, "speed_km_per_s": 6.4, "lifetime_ps": 5.3, "percent_of_heat": 6.9}, {"branch": 2, "at": "q = (1/9, 0, 1/5)", "equivalent_wavevectors": 12, "frequency_cm-1": 42, "speed_km_per_s": 3.7, "lifetime_ps": 13, "percent_of_heat": 5.6}, {"branch": 2, "at": "q = (1/9, 0, 0)", "equivalent_wavevectors": 6, "frequency_cm-1": 33, "speed_km_per_s": 3.8, "lifetime_ps": 18, "percent_of_heat": 4.9}, {"branch": 2, "at": "q = (1/9, 0, 2/5)", "equivalent_wavevectors": 12, "frequency_cm-1": 63, "speed_km_per_s": 3.6, "lifetime_ps": 13, "percent_of_heat": 4.1}, {"branch": 3, "at": "q = (0, 0, 1/5)", "equivalent_wavevectors": 2, "frequency_cm-1": 42, "speed_km_per_s": 5.5, "lifetime_ps": 15, "percent_of_heat": 2.6}, {"branch": 1, "at": "q = (1/9, 0, 1/5)", "equivalent_wavevectors": 12, "frequency_cm-1": 41, "speed_km_per_s": 3.5, "lifetime_ps": 5.6, "percent_of_heat": 2.2}, {"branch": 2, "at": "q = (2/9, −1/9, 1/5)", "equivalent_wavevectors": 6, "frequency_cm-1": 62, "speed_km_per_s": 3.4, "lifetime_ps": 11, "percent_of_heat": 1.6}], "heat_capacity_weighted_anharmonic_linewidth_percent_of_frequency": 4.9, "cubic_forces_at_classical_thermal_displacements_percent_of_harmonic": 19, "four_phonon_percent_of_heat_carrying_phonons_scattering": 9, "tunnelling_percent_of_conductivity": 16}, "structure": {"cell": {"a": 5.071, "c": 9.041}, "sites": [["Mg", "2b", 0, 0, 0], ["Ti", "2c", "1/3", "2/3", 0.25], ["Te", "2d", "2/3", "1/3", 0.25], ["O", "12i", 0.0061, 0.3578, 0.6343]], "relaxed_in": "r²SCAN", "starting_structure": "a calculated one from the Alexandria database"}, "ground_state": {"method": "r²SCAN", "program": "dft", "energy_above_hull_meV_per_atom": 54, "magnetic_order": "none"}, "notes_on_the_results": {"notes": ["The conductivity would be 9% higher without four-phonon scattering, and unchanged in the relaxation-time approximation.", "Our own correction for the longest sound waves, which phono3py's mesh samples poorly, gives 12% of the conductivity.", "The grains' walls are taken to scatter every phonon. The conductivity in grains includes 0.57 W/(m K) of tunnelling, which was calculated again with the walls' scattering added to the modes' widths. The values by axis within one grain include tunnelling.", "Tunnelling isn't calculated again for the mean values without four-phonon scattering and with one isotope of each element, but is held at 0.57 W/(m K).", "By the fitted force constants, the lowest optical mode at Γ is 86 cm⁻¹, moving the atoms mostly perpendicular to c, with 50% of its kinetic energy on Te, 32% on O and 18% on Ti; and the lowest mode of the waves that double the cell, at A, is 58 cm⁻¹, moving the atoms mostly perpendicular to c, with 46% of its kinetic energy on Te, 32% on O and 17% on Ti. A mode can be low because its atoms are heavy, so these shares needn't show which atom is held most loosely.", "At 600 K its phonons are strongly damped. Heat then also shifts their frequencies, which is left out, and can change the value by a third or more.", "A separate calculation of its harmonic spectrum, by frozen waves, found no imaginary mode at its own wavevectors.", "The remaining notes are on the crystal's structure and ground state.", "The crystal lies 54 meV per atom above another structure of this formula, one from our own calculations in space group P4_2nm."]}, "run_times": {"this_property": ["Drawing of randomly displaced supercells: 2 s on 4 vCPUs (AMD EPYC).", "r²SCAN single point, 66 runs: from 8 s (90 atoms, 4 k-points) to 17 s (90 atoms, 6 k-points) on 16 vCPUs, summing to 13 min.", "r²SCAN single point, 16 runs (54 atoms): from 17 s (6 k-points) to 26 s (2×2×2 k-mesh) on 4 vCPUs (AMD EPYC), summing to 5.7 min.", "r²SCAN DFPT permittivity and Born charges with their ground state (18 atoms, 48 k-points, further k-points of its own for the field's response): 19 s on 16 vCPUs (AMD EPYC).", "phono3py and FourPhonon, phonon Boltzmann transport with three-phonon scattering and randomly sampled four-phonon processes, after a fit of force constants to given forces (18 atoms, 405 three-phonon q-points): 3.4 min on 16 vCPUs (AMD EPYC).", "Together these used 4.8 vCPU-hours."]}}